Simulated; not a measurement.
{"formula": "ScMg3Ni4", "space_group": "P4/mmm", "property": "relaxed structure and formation energy", "method": {"name": "r²SCAN", "program": "dft", "known_error": "On magnetic metals in our tests, it missed measured formation enthalpies by 0.08 eV per atom and volumes by 2% on average. Its competing phases and elements may have used any of our builds. Put on one zero, their energies agreed within 0.13 meV per atom in nine of ten, but about one magnetic run in fifty ended in another state."}, "notes": ["A learned potential took the relaxation's first steps, and DFT finished it. No distortion of lower symmetry was looked for, except any that an order of spins or orbitals brings, so the crystal may be unstable against one.", "The hull is built from a list of measured and predicted phases of these elements, in the same method. Most of those were relaxed by a learned potential and then loosely by DFT, which in a few left the potential's cell as it was.", "In our tests the cohesive energies of 22 transition metals missed by 0.4 eV per atom on average, and a compound carries its elements' errors in proportion.", "The states at the Fermi level are averaged over about 0.1 eV.", "A label such as Mg1 counts that element's sites, in the structure's order.", "The formation energy is relative to hcp Sc (ferromagnetic in r²SCAN, unlike the real metal; the moments lower that metal by about 40 meV per Sc atom), hcp Mg and ferromagnetic fcc Ni.", "Our list of phases has no other structure of this formula, so none was compared."], "caution": "Some of these results are doubtful; see the notes after them.", "values": {"formation_energy_eV_per_atom": -0.185, "energy_above_hull_meV_per_atom": 101, "cohesive_energy_eV_per_atom": 3.66, "band_gap_eV": 0.0, "states_at_fermi_level_per_eV_per_atom": 0.44, "unenhanced_sommerfeld_coefficient_mJ_per_K2_per_mol_of_atoms": 1.03, "density_g_per_cm3": 5.13, "volume_Å3_per_atom": 14.28, "magnetic_order": "ferromagnetic", "kind_of_order_is_decided_in_this_method": true, "net_moment_μB_per_formula_unit": 0.74, "dimensions_of_bonding": 3, "is_polar": false, "nearest_neighbours_Å": {"Mg–Ni": 2.63, "Sc–Ni": 2.66}, "neighbours": {"Sc": "8 Ni at 2.66 Å, 2 Mg at 3.05 Å and 4 Sc at 3.09 Å", "Mg1": "8 Ni at 2.64 Å and 6 Mg (2 at 2.95 and 4 at 3.09 Å)", "Mg2": "8 Ni (4 at 2.63 and 4 at 2.66 Å), 5 Mg (1 at 2.95 and 4 at 3.09 Å) and 1 Sc at 3.05 Å", "Ni1": "4 Sc at 2.66 Å, 4 Mg at 2.66 Å and 6 Ni (1 at 2.99, 1 at 3.04 and 4 at 3.09 Å)", "Ni2": "8 Mg (4 at 2.63 and 4 at 2.64 Å) and 6 Ni (1 at 2.96, 1 at 2.99 and 4 at 3.09 Å)"}, "lowest_mixture_of_other_formulas": [{"formula": "ScMgNi4", "space_group": "F-43m", "share_of_atoms": 0.75, "formation_energy_eV_per_atom": -0.381, "structure_is_by_analogy": true}, {"formula": "Mg", "share_of_atoms": 0.25}], "energy_above_that_mixture_meV_per_atom": 101}, "structure": {"cell": {"a": 3.087, "c": 11.989}, "sites": [["Sc", "1a", 0, 0, 0], ["Mg", "1b", 0, 0, 0.5], ["Mg", "2g", 0, 0, 0.2543], ["Ni", "2h", 0.5, 0.5, 0.1267], ["Ni", "2h", 0.5, 0.5, 0.3765]], "relaxed_in": "r²SCAN", "before_relaxation": {"source": "a calculated one from the Alexandria database", "space_group": "P4/mmm", "cell": {"a": 3.094, "c": 12.24}, "sites": [["Sc", "1a", 0, 0, 0], ["Mg", "1b", 0, 0, 0.5], ["Mg", "2g", 0, 0, 0.254], ["Ni", "2h", 0.5, 0.5, 0.1265], ["Ni", "2h", 0.5, 0.5, 0.376]]}}, "notes_on_the_results": {"notes": ["DFT often gives a metal weak moments that the real one lacks, so this one's may not be real."]}, "run_times": {"relaxation_and_ground_state": ["The learned potential PET-OMat, first guess at the structure, which DFT may not use (8 atoms): 7 s on 4 vCPUs (AMD EPYC).", "r²SCAN single point, 10 runs: from 10 s (8 atoms, 256 k-points, light settings) to 54 s (16 atoms, 128 k-points, spin-polarised, light settings) on 4 vCPUs, summing to 4.6 min.", "r²SCAN single point (16 atoms, 484 k-points, spin-polarised): 51 s on 16 vCPUs (Intel Xeon).", "r²SCAN relaxation, 2 runs (spin-polarised): 14 s (8 atoms, 324 k-points, 5 steps) and 2.0 min (16 atoms, 484 k-points, 6 steps) on 16 vCPUs (Intel Xeon).", "r²SCAN single point, 6 runs (16 atoms, 128 k-points, spin-polarised, light settings): 19 s to 9.7 min each on 4 vCPUs, summing to 17 min.", "r²SCAN single point (32 atoms, 64 k-points, spin-polarised, light settings): 81 s on 16 vCPUs (Intel Xeon).", "r²SCAN single point with band energies (8 atoms, 968 k-points, bands at 196 k-points, spin-polarised): 14 s on 16 vCPUs (AMD EPYC).", "Together these used 2.7 vCPU-hours."]}}